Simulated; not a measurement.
{"formula": "Na2BeF4", "space_group": "P2_1/c", "property": "lattice thermal conductivity", "of": {"temperature_K": 600}, "method": {"name": "the phonons' Boltzmann equation with three-phonon, four-phonon and isotope scattering, and wave-like tunnelling between branches, on forces from r²SCAN", "program": "The DFT code, phono3py 4.13 and FourPhonon 1.3, with our own scripts for the force constants", "known_error": "In our tests near 300 K, some in PBEsol, crystals that were too anharmonic for this method or had imaginary modes came out at 0.3 to 4 times the measured value."}, "notes": ["An element's sites are numbered in the order in which the structure lists them.", "Wavevectors q are in the reciprocal axes of the conventional cell.", "The remaining notes are on the crystal's structure and ground state.", "The gap of a halide in r²SCAN is typically 25 to 35% too narrow, by our tests."], "caution": "Some of these results are doubtful; see the notes after them.", "structure": {"cell": {"a": 5.533, "b": 7.926, "c": 8.773, "beta": 118.44}, "sites": [["Na", "4e", 0.0865, 0.1562, 0.3735], ["Na", "4e", 0.3531, 0.0137, 0.1338], ["Be", "4e", 0.2544, 0.6952, 0.9621], ["F", "4e", 0.0154, 0.6821, 0.433], ["F", "4e", 0.1743, 0.6067, 0.7896], ["F", "4e", 0.2876, 0.5644, 0.1015], ["F", "4e", 0.4818, 0.1957, 0.9777]], "relaxed_in": "r²SCAN", "starting_structure": "a measured one from the Crystallography Open Database"}, "values": {"conductivity_W_per_m_K": null}, "ground_state": {"method": "r²SCAN", "program": "dft", "energy_above_hull_meV_per_atom": 0, "magnetic_order": "none"}, "notes_on_the_results": {"notes": ["The conductivity isn't settled, since at 600 K the calculated widths of its phonons are on average 17.0% of their frequencies, counting none as over 100%, and we trust this perturbation theory only up to 8%. Without four-phonon scattering, whose calculated rates are unsure once they are so high, the mean width would be 9.6%. The fitted force constants give no imaginary phonon.", "The solution itself came to 0.99 W/(m K), as a mean over directions. That and the figures below may be far off, and count as no values. In our tests, crystals that were too anharmonic mostly came out at 0.4 to 0.9 times their measured conductivities, but CuI at 4 times. The force constants were fitted to the forces in 70 randomly displaced supercells, with Born charges found by perturbation theory with r²SCAN.", "By direction, the solution came to 1.06 W/(m K) along a, 0.94 along b and 1.05 along c, and its principal values are 0.93, 0.94 and 1.10. The lowest lies 28° from the normal to a and b.", "The heat capacity is 3.19 MJ/(m³ K). In displacements as large as classical thermal motion's, the cubic forces are 29% of the harmonic ones. The strongest bonds set that figure, which says little of a loosely held atom. Over all the modes, most of which carry little heat, the phonons' widths are on average 17.0% of their frequencies, and would be 9.6% without four-phonon scattering. Four-phonon collisions make 27% of the scattering of those that carry the heat.", "Half of the heat is carried by phonons below 47 cm⁻¹, and nine tenths below 265, in a spectrum that reaches 944 and whose widest gap runs from 572 to 774. Half is carried by free paths of over 3.6 nm, in modes that hold 0.52% of the heat capacity. Half is carried by phonons that are faster than 2.5 km/s, and half by those that live longer than 1.2 ps. These medians follow whichever modes still carry the heat, so more scattering can raise them.", "By frequency, in steps of 100 cm⁻¹ from zero, the shares of the heat are 80, 8, 4, 1, 0, 0, 0, 1 and 5%, with 2% above 900. By branch, counted from the lowest at each wavevector, the first 6 carry 29, 23, 22, 2, 2 and 1%, and the other 78 together 21%.", "These are the 8 modes with the largest shares of the heat on this mesh of 225 wavevectors, each with its number of equivalent wavevectors, its frequency, speed and lifetime, and their joint share: branch 3 at q = (0, 1/5, 0), ×2, 40 cm⁻¹, 4.5 km/s, 2.6 ps, 3.2%; branch 3 at q = (1/9, 0, 0), ×2, 38 cm⁻¹, 4.8 km/s, 2.6 ps, 3.1%; branch 3 at q = (1/9, 0, −1/5), ×2, 46 cm⁻¹, 5.4 km/s, 1.9 ps, 3.0%; branch 1 at q = (1/9, 1/5, 0), ×4, 26 cm⁻¹, 2.5 km/s, 4.8 ps, 2.8%; branch 3 at q = (0, 0, 1/5), ×2, 40 cm⁻¹, 4.5 km/s, 2.5 ps, 2.8%; branch 1 at q = (1/9, 0, 0), ×2, 21 cm⁻¹, 2.8 km/s, 5.7 ps, 2.2%; branch 2 at q = (1/9, 0, 0), ×2, 21 cm⁻¹, 2.8 km/s, 5.6 ps, 2.1%; branch 3 at q = (1/9, 1/5, 0), ×4, 57 cm⁻¹, 4.6 km/s, 1.0 ps, 2.1%. The modes nearest Γ also stand for the longer waves that the mesh misses, so their shares, and those of the lowest frequencies, depend on the mesh. The four-phonon rates are sampled at random, so the lifetime and share of a mode that is scattered mostly that way can be far off.", "It would be 19% higher without four-phonon scattering, the same with one isotope of each element, and the same by relaxation times. Tunnelling between modes gives 64% of it, or 0.63 W/(m K), which is left out of the shares of the heat above. Our own correction for the longest sound waves, which phono3py's mesh samples poorly, gives 6% of the conductivity. In grains of 100 nm, whose walls scatter every phonon, it is 0.97 W/(m K), or 98% as much. That includes 0.63 W/(m K) of tunnelling, which was calculated again with the walls' scattering added to the modes' widths. Of the heat in those grains, tunnelling aside, half is carried below 50 cm⁻¹ and nine tenths below 282, and the lowest three branches carry 72%. With tunnelling, the conductivity within such a grain is 1.04 W/(m K) along a, 0.92 along b and 1.02 along c. Tunnelling isn't calculated again for the mean values without four-phonon scattering and with one isotope of each element, but is held at 0.63 W/(m K).", "By the fitted force constants, the lowest optical mode at Γ is 80 cm⁻¹, with 74% of its kinetic energy on F (32% on F4 and 23% on F2) and 20% on Na (14% on Na1); and the lowest mode of the waves that double the cell, at q = (0, 1/2, 0), is 53 cm⁻¹, with 59% of its kinetic energy on F (18% on F4 and 16% on F1) and 35% on Na (19% on Na1 and 15% on Na2). A mode can be low because its atoms are heavy, so these shares needn't show which atom is held most loosely.", "At 600 K its phonons are strongly damped. Heat then also shifts their frequencies, which is left out, and can change the value by a third or more.", "A separate calculation of its harmonic spectrum, by frozen waves, found no imaginary mode at its own wavevectors."]}, "run_times": {"this_property": ["Drawing of randomly displaced supercells: 3 s on 4 vCPUs (AMD EPYC).", "r²SCAN single point, 74 runs: from 7 s (112 atoms, 4 k-points) to 25 s (140 atoms, 2×2×2 k-mesh) on 16 vCPUs (AMD EPYC), summing to 15 min.", "r²SCAN DFPT permittivity and Born charges with their ground state (28 atoms, 36 k-points, further k-points of its own for the field's response): 18 s on 16 vCPUs (AMD EPYC).", "phono3py and FourPhonon, phonon Boltzmann transport with three-phonon scattering and randomly sampled four-phonon processes, after a fit of force constants to given forces (28 atoms, 225 three-phonon q-points): 8.5 min on 16 vCPUs (AMD EPYC).", "Together these used 6.3 vCPU-hours."]}}